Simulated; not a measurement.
{"formula": "LiNbO3", "space_group": "R-3c", "property": "refractive index and optical absorption", "method": {"name": "r²SCAN by independent particles, moved to HSE06's gap, without excitons, local fields, phonons or spin–orbit coupling", "program": "dft", "known_error": "In our tests on 54 crystals with direct gaps over 1.2 eV, it missed the refractive index measured below the gap by 3% on average, while Abbe numbers were about a quarter too high, and absorption near the edge was often only half the measured."}, "notes": ["The onsets share the error of HSE06's gap. In our tests on 25 oxides of early transition metals to which it gave 2 to 4 eV, HSE06 missed the measured gap, mostly an edge of absorption, by 0.4 eV on average, and was usually too wide.", "The remaining notes are on the crystal's structure and ground state.", "The gap in r²SCAN is typically 20 to 30% too narrow, by our tests."], "structure": {"cell": {"a": 5.185, "c": 13.689}, "sites": [["Li", "6a", 0, 0, 0.25], ["Nb", "6b", 0, 0, 0], ["O", "18e", 0.3785, 0, 0.25]], "relaxed_in": "r²SCAN", "starting_structure": "a calculated one from the Materials Project"}, "values": {"refractive_index_at_long_wavelengths": 2.27, "electronic_permittivity": 5.17, "refractive_index_at_589_nm": 2.37, "refractive_index_at_589_nm_by_polarisation": {"across c": 2.34, "along c": 2.42}, "birefringence_at_long_wavelengths": 0.064, "birefringence_at_589_nm": 0.08, "abbe_number": 18, "onset_of_direct_absorption_at_1_per_μm_eV": 4.11, "onset_above_band_gap_eV": 0.17, "onset_of_direct_absorption_at_10_per_μm_eV": 4.25, "direct_absorption_at_589_nm_per_μm": 0, "efficiency_of_an_ideal_solar_cell_0.5_μm_thick_by_direct_absorption_percent": 0.0}, "measured": ["Measured on LiNbO3 (R3c): electronic permittivity 4.5 (single crystal, at 1060 nm, square of refractive index at 1.06 um).", "Measured on LiNbO3 (trigonal, R3c): refractive index 2.286 (at 633 nm).", "Measured on LiNbO3 (R3c): refractive index 2.297 (single crystal, at 600 nm, in the basal plane).", "Measured on LiNbO3 (R3c): refractive index 2.2 (at 550 nm, along c, 300 K).", "Measured on LiNbO3 (R3c): refractive index 2.2 (average index).", "Measured on LiNbO3 (ferroelectric, trigonal, R3c): refractive index 2.286 (single crystal, at 633 nm, in the basal plane).", "Measured on LiNbO3 (R3c): refractive index 2.21 (at 1550 nm).", "Measured on LiNbO3 (R3c): refractive index 2.2 (at 1500 nm, in the basal plane).", "Measured on LiNbO3 (R3c): refractive index 2.2 (along c, typical value).", "Measured on LiNbO3 (R3c): size of the birefringence 0.0898 (single crystal, at 650 nm).", "Measured on LiNbO3 (R3c): size of the birefringence 0.09 (single crystal, at 589 nm)."], "ground_state": {"method": "r²SCAN", "program": "dft", "energy_above_hull_meV_per_atom": 32, "magnetic_order": "none"}, "notes_on_the_results": {"notes": ["Every transition is moved up by 0.96 eV, which makes the least direct gap 4.05 eV, as in HSE06. The band gap in HSE06 is 3.94 eV, and without phonons nothing is absorbed between the two.", "The transition across r²SCAN's least direct gap, at Γ, is weak: its Kane energy 2|p|²/m is 0.47 eV, as a mean over polarisations (0.71 across c and 0.00 along c). That is summed over the 2 transitions within about 0.03 eV of the lowest. The first transition at that point whose mean Kane energy is 1 eV or more lies 0.15 eV higher.", "The polarisations' onsets lie close together: their spread, from where one reaches 1 per μm to where all do, is 0.07 eV.", "Up to 11 eV, the mean ε₂, smoothed, has peaks of 10 at 6.1 eV and 4.9 at 10.5 eV.", "The remaining notes are on the crystal's structure and ground state.", "The crystal lies 32 meV per atom above another structure of this formula, a measured one (COD 2101175) in space group R3c."]}, "run_times": {"this_property": ["HSE06 single point with band energies (10 atoms, 108 k-points, bands at 1 k-point): 23 s on 16 vCPUs (AMD EPYC).", "r²SCAN single point with independent-particle optics, 2 runs (10 atoms, 196 k-points): 7 s (1 k-point for the optics, 26 empty bands) and 3.5 min (36 empty bands) on 4 vCPUs.", "Together these used 20 vCPU-minutes."]}}